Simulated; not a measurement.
{"series": "A molecule breaks one of a surface atom's bonds (the etchant: HX; the proton's relay: none; the surface: Si(111), with one H on each top Si atom; the site: 1; the bond: to *Si (a back bond); the atom's end groups: X₂; the atom's bonds to the solid: 2; the earlier steps: 1 × HX)", "what_changes": "the halogen X", "about": "These values are gathered from the members' own records, and the series may have further members that aren't given here. A pair of members is compared in the methods that have both. The methods disagree on it if two put it in opposite orders, each by more than any stated margin, and it's otherwise too close to tell if one is within that margin. Signs are counted likewise. A percentage is null where the mean size is within the margin. Agreement between methods doesn't show that they're right.", "quantities": [{"quantity": "the adsorption energy, in eV", "methods_and_checks": ["Plane-wave PAW DFT on slabs in VASP 6.6.1, with no zero-point terms. A learned potential proposed the structures, r²SCAN+rVV10 converged them, and any other method is a single point on those. Where 17 saddles from the same search were set against experiments, mostly for small molecules on silicon and metals, r²SCAN+rVV10's energy from the gas was off by 0.38 eV on average (70% of their mean size), and too low in 16. Against seven measured activation energies of eliminations from silanes, halodisilanes and germanes in the gas, r²SCAN+rVV10 with zero-point terms was off by 0.18 eV on average (8%), and missed our mark on the changes between like reactions (0.28 eV off, or about 100% of their mean size). On those molecules ωB97M-V (7%) and CCSD(T) (5%) met our marks. The highest step of one atom's removal didn't predict the measured activation energies of eight whole etches of Si and SiO₂, and missed our mark. Three of those, all by halogens or their atoms, had a stage for which no path to a stable product was found, and the other five were off by 0.8 eV on average (about 80%). These checks, and any counts of repeated searches, are from calculations in our DFT code, another code. The quickest 26 of 28 steps that were searched afresh in both codes had the same sort of outcome, though in one a search found only a part of the path. Their r²SCAN+rVV10 barriers and other energies differed by a mean 0.018 eV (under 2%), and by at most 0.05 eV but for two reaction energies (0.13 and 0.28 eV), whose searches probably found different products. The other 2 weren't compared. RPBE has no dispersion term, so can put a state that dispersion binds, as it does a large adsorbed molecule, far too high. The methods' agreement is therefore also counted without it."], "members": [{"member": "Br", "note": "Its own record lists a doubt.", "r²SCAN+rVV10": -0.23, "HSE06-D3(BJ)": -0.3, "rev-vdW-DF2": -0.25, "RPBE": 0.04}, {"member": "I", "note": "Its own record lists a doubt.", "r²SCAN+rVV10": -0.24, "HSE06-D3(BJ)": -0.36, "rev-vdW-DF2": -0.28, "RPBE": 0.05}], "agreement": {"margin": 0.03, "all methods but RPBE": {"on_each_member's_sign": {"agree": 2, "disagree": 0}, "on_each_pair's_order": {"agree": 0, "disagree": 0, "too_close_to_tell": 1}}, "all methods": {"on_each_member's_sign": {"agree": 0, "disagree": 2}, "on_each_pair's_order": {"agree": 0, "disagree": 0, "too_close_to_tell": 1}}, "HSE06-D3(BJ) against r²SCAN+rVV10": {"on_each_member's_sign": {"agree": 2, "disagree": 0}, "on_each_pair's_order": {"agree": 0, "disagree": 0, "too_close_to_tell": 1}, "mean_difference": -0.095, "mean_absolute_difference_as_percent_of_the_mean_size": 40.4, "mean_absolute_difference_in_changes_between_members_as_percent_of_their_mean_size": null}, "rev-vdW-DF2 against r²SCAN+rVV10": {"on_each_member's_sign": {"agree": 2, "disagree": 0}, "on_each_pair's_order": {"agree": 0, "disagree": 0, "too_close_to_tell": 1}, "mean_difference": -0.03, "mean_absolute_difference_as_percent_of_the_mean_size": 12.8, "mean_absolute_difference_in_changes_between_members_as_percent_of_their_mean_size": null}, "RPBE against r²SCAN+rVV10": {"on_each_member's_sign": {"agree": 0, "disagree": 2}, "on_each_pair's_order": {"agree": 0, "disagree": 0, "too_close_to_tell": 1}, "mean_difference": 0.28, "mean_absolute_difference_as_percent_of_the_mean_size": 119.1, "mean_absolute_difference_in_changes_between_members_as_percent_of_their_mean_size": null}}}, {"quantity": "the reaction energy, in eV", "methods_and_checks": ["Plane-wave PAW DFT on slabs in VASP 6.6.1, with no zero-point terms. A learned potential proposed the structures, r²SCAN+rVV10 converged them, and any other method is a single point on those. Where 17 saddles from the same search were set against experiments, mostly for small molecules on silicon and metals, r²SCAN+rVV10's energy from the gas was off by 0.38 eV on average (70% of their mean size), and too low in 16. Against seven measured activation energies of eliminations from silanes, halodisilanes and germanes in the gas, r²SCAN+rVV10 with zero-point terms was off by 0.18 eV on average (8%), and missed our mark on the changes between like reactions (0.28 eV off, or about 100% of their mean size). On those molecules ωB97M-V (7%) and CCSD(T) (5%) met our marks. The highest step of one atom's removal didn't predict the measured activation energies of eight whole etches of Si and SiO₂, and missed our mark. Three of those, all by halogens or their atoms, had a stage for which no path to a stable product was found, and the other five were off by 0.8 eV on average (about 80%). These checks, and any counts of repeated searches, are from calculations in our DFT code, another code. The quickest 26 of 28 steps that were searched afresh in both codes had the same sort of outcome, though in one a search found only a part of the path. Their r²SCAN+rVV10 barriers and other energies differed by a mean 0.018 eV (under 2%), and by at most 0.05 eV but for two reaction energies (0.13 and 0.28 eV), whose searches probably found different products. The other 2 weren't compared. RPBE has no dispersion term, so can put a state that dispersion binds, as it does a large adsorbed molecule, far too high. The methods' agreement is therefore also counted without it."], "members": [{"member": "Br", "note": "Its own record lists a doubt. It's to the lowest product found, which is at another bond or site than the path.", "r²SCAN+rVV10": -0.39, "HSE06-D3(BJ)": -0.33, "rev-vdW-DF2": -0.35, "RPBE": 0.03}, {"member": "I", "note": "Its own record lists a doubt. It's to the lowest product found.", "r²SCAN+rVV10": -0.28, "HSE06-D3(BJ)": -0.29, "rev-vdW-DF2": -0.28, "RPBE": 0.16}], "agreement": {"margin": 0.03, "all methods but RPBE": {"on_each_member's_sign": {"agree": 2, "disagree": 0}, "on_each_pair's_order": {"agree": 1, "disagree": 0}}, "all methods": {"on_each_member's_sign": {"agree": 0, "disagree": 1, "too_close_to_tell": 1}, "on_each_pair's_order": {"agree": 1, "disagree": 0}}, "HSE06-D3(BJ) against r²SCAN+rVV10": {"on_each_member's_sign": {"agree": 2, "disagree": 0}, "on_each_pair's_order": {"agree": 1, "disagree": 0}, "mean_difference": 0.025, "mean_absolute_difference_as_percent_of_the_mean_size": 10.4, "mean_absolute_difference_in_changes_between_members_as_percent_of_their_mean_size": 63.6}, "rev-vdW-DF2 against r²SCAN+rVV10": {"on_each_member's_sign": {"agree": 2, "disagree": 0}, "on_each_pair's_order": {"agree": 1, "disagree": 0}, "mean_difference": 0.02, "mean_absolute_difference_as_percent_of_the_mean_size": 6.0, "mean_absolute_difference_in_changes_between_members_as_percent_of_their_mean_size": 36.4}, "RPBE against r²SCAN+rVV10": {"on_each_member's_sign": {"agree": 0, "disagree": 1, "too_close_to_tell": 1}, "on_each_pair's_order": {"agree": 1, "disagree": 0}, "mean_difference": 0.43, "mean_absolute_difference_as_percent_of_the_mean_size": 128.4, "mean_absolute_difference_in_changes_between_members_as_percent_of_their_mean_size": 18.2}}}]}